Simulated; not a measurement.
{"series": "B on Sr's site in different crystals", "what_changes": "the host, in order of its band gap", "about": "These values are gathered from the members' own records, and the series may have further members that aren't given here. A pair of members is compared in the methods that have both. The methods disagree on it if two put it in opposite orders, each by more than any stated margin, and it's otherwise too close to tell if one is within that margin. Signs are counted likewise. A percentage is null where the mean size is within the margin. Agreement between methods doesn't show that they're right.", "quantities": [{"quantity": "the donor level, at which it stops being positive, in eV below the conduction-band bottom", "methods_and_checks": ["Each member is one guest atom in a supercell at one k-point, corrected for the cell's size, and usually by a larger cell in r²SCAN, which in narrow gaps has four. With VASP its structures were searched for in PBEsol and relaxed in r²SCAN, with rVV10 where that is named. The hybrids HSE06 and DD-RSH-CAM, in our DFT code, start mainly from those and from each other's, and r²SCAN's levels are set against HSE06's band edges, so the three aren't independent. Spin–orbit coupling is left out. Where an element has several sites, members may be on different ones. A value that isn't settled is left out, and the members' own records have further doubts. On 104 measured levels r²SCAN was 14% of the gap off on average, which passed our mark. It missed on 3d metals on a site and in Ge. On 105 measured levels HSE06 was 13% of the gap off on average, which passed our mark. It missed on 3d metals on a site, on interstitials and in Ge. On 98 measured levels DD-RSH-CAM was 16% of the gap off on average, which passed our mark. It missed on 3d metals on a site, on interstitials, in Ge, on single acceptors, on interstitial hydrogen and on 3d metals. The tests of the method as it's run here weren't blind: the calculation, and our rules for which values count, were refined after results on those cases had been seen, though nothing was fitted to them. In earlier blind tests against measurement, all three passed our mark on hydrogen and missed it on single donors, and r²SCAN passed it on 3d metals and missed it on single acceptors. A level in the gap is never negative, so the tally of signs says nothing here."], "members": [{"member": "SrTiO3 (Pm-3m)", "note": "A hydrogen-like model gives it in r²SCAN and HSE06. The host is probably unstable at 0 K.", "r²SCAN": 0.0, "HSE06": 0.0, "DD-RSH-CAM": 0.45}, {"member": "SrBi2Ta2O9 (Cmc2_1)", "note": "A hydrogen-like model gives it in each method.", "r²SCAN": 0.0, "HSE06": 0.0, "DD-RSH-CAM": 0.0}], "agreement": {"margin": 0.05, "all methods": {"on_each_member's_sign": {"agree": 0, "disagree": 0, "too_close_to_tell": 2}, "on_each_pair's_order": {"agree": 0, "disagree": 0, "too_close_to_tell": 1}}, "HSE06 against r²SCAN": {"on_each_member's_sign": {"agree": 0, "disagree": 0, "too_close_to_tell": 2}, "on_each_pair's_order": {"agree": 0, "disagree": 0, "too_close_to_tell": 1}, "mean_difference": 0.0, "mean_absolute_difference_as_percent_of_the_mean_size": null, "mean_absolute_difference_in_changes_between_members_as_percent_of_their_mean_size": null}, "DD-RSH-CAM against r²SCAN": {"on_each_member's_sign": {"agree": 0, "disagree": 0, "too_close_to_tell": 2}, "on_each_pair's_order": {"agree": 0, "disagree": 0, "too_close_to_tell": 1}, "mean_difference": 0.225, "mean_absolute_difference_as_percent_of_the_mean_size": null, "mean_absolute_difference_in_changes_between_members_as_percent_of_their_mean_size": null}}}, {"quantity": "formation energy from the elements at 0 K, with the Fermi level in mid-gap, in eV", "methods_and_checks": ["The guest comes from its element at 0 K, and any atom that it replaces returns to its own, so no compound limits their chemical potentials. The Fermi level is in the middle of HSE06's gap, and each method has its own lowest charge there. The elements have r²SCAN's structures and magnetic orders in each method, but for weak moments and moves worth under 0.05 eV, and any change that r²SCAN found in a larger supercell is added in each. Unless it's noted otherwise, the r²SCAN and rev-vdW-DF2 values are VASP's, shifted by our DFT code's difference from it on single points in r²SCAN. The HSE06 value comes from the same code and supercells as its levels, with no dispersion forces. The rev-vdW-DF2 value comes from single points in VASP on r²SCAN's structures and spins, at each charge within 0.5 eV of the lowest in r²SCAN. HSE06's and rev-vdW-DF2's formation energies haven't been checked against measurements."], "members": [{"member": "SrTiO3 (Pm-3m)", "note": "The host is probably unstable at 0 K.", "r²SCAN": 2.55, "HSE06": 1.97, "rev-vdW-DF2": 2.57}, {"member": "SrBi2Ta2O9 (Cmc2_1)", "r²SCAN": 2.8, "HSE06": 2.41, "rev-vdW-DF2": 2.85}], "agreement": {"margin": 0.1, "all methods": {"on_each_member's_sign": {"agree": 2, "disagree": 0}, "on_each_pair's_order": {"agree": 1, "disagree": 0}}, "HSE06 against r²SCAN": {"on_each_member's_sign": {"agree": 2, "disagree": 0}, "on_each_pair's_order": {"agree": 1, "disagree": 0}, "mean_difference": -0.485, "mean_absolute_difference_as_percent_of_the_mean_size": 18.1, "mean_absolute_difference_in_changes_between_members_as_percent_of_their_mean_size": 76.0}, "rev-vdW-DF2 against r²SCAN": {"on_each_member's_sign": {"agree": 2, "disagree": 0}, "on_each_pair's_order": {"agree": 1, "disagree": 0}, "mean_difference": 0.035, "mean_absolute_difference_as_percent_of_the_mean_size": 1.3, "mean_absolute_difference_in_changes_between_members_as_percent_of_their_mean_size": 12.0}}}]}